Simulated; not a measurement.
{"formula": "FeScO3", "space_group": "P6_3/mmc", "property": "refractive index and optical absorption", "method": {"name": "r²SCAN+U by independent particles, moved to HSE06's gap, without excitons, local fields, phonons or spin–orbit coupling", "program": "dft", "known_error": "We have no test on magnets, and in our tests on 54 other crystals with direct gaps over 1.2 eV, it missed the refractive index measured below the gap by 3% on average."}, "notes": ["In a magnet one shift for all transitions is crude, and those within an ion's own shell, which colour many such crystals, are missing. Its magnetic order, with its orbitals, has less symmetry than the given structure, and so adds to any difference between polarisations. Domains, or warmth, would average that part out.", "The onsets share the error of HSE06's gap. In our tests on 44 magnetic insulators of 3d metals, HSE06 missed the measured gap, mostly an edge of absorption, by 0.7 eV on average, and was usually too wide.", "The remaining notes are on the crystal's structure and ground state.", "Another structure of this formula, one from the Materials Project in space group P6_3cm, lies 10 meV per atom below the crystal.", "In our tests on oxides, the gap in r²SCAN with a U missed measured ones by 0.5 eV on average, and was about as often too wide as too narrow.", "r²SCAN+U can choose the wrong magnetic order, or give one to a crystal that really has none."], "caution": "Some of these results are doubtful; see the notes after them.", "values": {"refractive_index_at_long_wavelengths": 2.13, "electronic_permittivity": 4.52, "refractive_index_at_589_nm": 2.21, "refractive_index_at_589_nm_by_polarisation": {"across c": 2.22, "along c": 2.18}, "birefringence_at_long_wavelengths": 0.06, "birefringence_at_589_nm": 0.07, "abbe_number": 18, "onset_of_direct_absorption_at_1_per_μm_eV": 3.2, "onset_above_band_gap_eV": 0.16, "onset_of_direct_absorption_at_10_per_μm_eV": 4.38, "direct_absorption_at_589_nm_per_μm": 0, "efficiency_of_an_ideal_solar_cell_0.5_μm_thick_by_direct_absorption_percent": 2.6}, "structure": {"cell": {"a": 3.309, "c": 11.898}, "sites": [["Fe", "2c", "1/3", "2/3", 0.25], ["Sc", "2a", 0, 0, 0], ["O", "2b", 0, 0, 0.25], ["O", "4f", "1/3", "2/3", 0.0823]], "relaxed_in": "r²SCAN+U (U = 2.5 eV on Fe)", "starting_structure": "a calculated one from the Alexandria database"}, "ground_state": {"method": "r²SCAN+U", "program": "dft", "energy_above_hull_meV_per_atom": 33, "magnetic_order": "antiferromagnetic"}, "notes_on_the_results": {"notes": ["Every transition is moved up by 1.05 eV, which makes the least direct gap 3.18 eV, as in HSE06. The band gap in HSE06 is 3.04 eV, and without phonons nothing is absorbed between the two.", "The transition across r²SCAN+U's least direct gap is weak: its Kane energy 2|p|²/m is 0.03 eV, as a mean over polarisations (0.04 across c and 0.01 along c). That is summed over the 2 transitions within about 0.03 eV of the lowest. The first transition at that point whose mean Kane energy is 1 eV or more lies 2.81 eV higher.", "Some polarisation reaches 1 per μm at 3.18 eV, and at 3.67 eV all of them do, a spread of 0.49 eV. By axis, it is first reached at 3.19 eV across c and 3.67 eV along c.", "Up to 10 eV, the mean ε₂, smoothed by 0.1 eV, has peaks of 3.7 at 5.1 eV, 5.7 at 6.8 eV and 5.0 at 8.2 eV.", "Sunlight (AM1.5G) offers 1.7 mA/cm² above the band gap of 3.04 eV, of which a film 500 nm thick on a mirror, with no reflection at its front, absorbs 1.0 by direct transitions. With only the radiative loss of a perfect absorber with that gap, a film's efficiency would be 2.6%.", "The order of its spins splits polarisations that the given structure makes alike, so the spread of the onsets is unsure, and the birefringence may owe something to that order.", "The remaining notes are on the crystal's structure and ground state.", "A non-collinear magnetic order, of which none was calculated, is likely to be lower.", "In its magnetic order, a distortion shifts atoms by up to 0.02 Å, which is averaged out in the structure that is given."]}, "run_times": {"this_property": ["HSE06 single point with band energies (40 atoms, 18 k-points, bands at 7 k-points, spin-polarised): 89 s on 32 vCPUs (AMD EPYC).", "r²SCAN+U single point with independent-particle optics (40 atoms, 144 k-points, 365 bands, k·p interpolation between the k-points, spin-polarised): 5.0 min on 16 vCPUs (AMD EPYC).", "r²SCAN+U single point with independent-particle optics (40 atoms, 144 k-points, 1 k-point for the optics, 134 empty bands, spin-polarised): 83 s on 16 vCPUs (AMD EPYC).", "Together these used 2.5 vCPU-hours."]}}